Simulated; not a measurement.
{"formula": "LaYIr2B2N2", "space_group": "P4mm", "property": "electric field gradients and quadrupole couplings", "method": {"name": "r²SCAN", "program": "dft", "known_error": "These runs use's own PAW data, which differ from the ground state's."}, "notes": ["The gradients are for atoms at rest. Vzz is the tensor's principal value of largest size. A coupling is the size of eQVzz/h, for the isotope's tabulated quadrupole moment Q (Stone, IAEA, INDC(NDS)-0833, 2021). A site's number counts its element's sites in the structure's order.", "Spin–orbit coupling is left out, which can move the gradients at and beside Ir. In our tests it moved some heavy elements' by next to nothing, and Bi's in Bi₂Se₃ by over half."], "structure": {"cell": {"a": 3.802, "c": 7.522}, "sites": [["La", "1a", 0, 0, 0], ["Y", "1b", 0.5, 0.5, 0.3318], ["Ir", "2c", 0.5, 0, 0.6631], ["B", "1a", 0, 0, 0.5187], ["B", "1b", 0.5, 0.5, 0.8177], ["N", "1a", 0, 0, 0.3206], ["N", "1b", 0.5, 0.5, 0.019]], "relaxed_in": "r²SCAN", "starting_structure": "a calculated one from the Open Quantum Materials Database"}, "values": {"sites": {"La": {"Vzz_1e21_V_per_m2": -14.1, "asymmetry": 0.0, "isotope": "139La", "quadrupole_coupling_size_MHz": 70.3, "highest_NQR_line_MHz": 15.1}, "Y": {"Vzz_1e21_V_per_m2": -10.8, "asymmetry": 0.0}, "Ir": {"Vzz_1e21_V_per_m2": 49.5, "asymmetry": 0.08, "Vzz_axis": "along c", "isotope": "191Ir", "quadrupole_coupling_size_MHz": 977, "highest_NQR_line_MHz": 489}, "B1": {"Vzz_1e21_V_per_m2": -1.13, "asymmetry": 0.0, "isotope": "11B", "quadrupole_coupling_size_MHz": 1.11, "highest_NQR_line_MHz": 0.557}, "B2": {"Vzz_1e21_V_per_m2": -0.87, "asymmetry": 0.0, "isotope": "11B", "quadrupole_coupling_size_MHz": 0.855, "highest_NQR_line_MHz": 0.427}, "N1": {"Vzz_1e21_V_per_m2": -1.86, "asymmetry": 0.0, "isotope": "14N", "quadrupole_coupling_size_MHz": 0.919, "highest_NQR_line_MHz": 0.689}, "N2": {"Vzz_1e21_V_per_m2": 0.57, "asymmetry": 0.0, "isotope": "14N", "quadrupole_coupling_size_MHz": 0.283, "highest_NQR_line_MHz": 0.213}}}, "ground_state": {"method": "r²SCAN", "program": "dft", "energy_above_hull_meV_per_atom": 20, "magnetic_order": "none"}, "notes_on_the_results": {"notes": ["By Löwdin's projections in the DFT code, Ir's d orbitals hold 7.90 electrons, and dxy + dx²−y² − (dxz + dyz)/2 − dz² is −0.22, with z along the axis of Vzz. These counts move charge from anions to cations, so they compare only between sites with like neighbours, and to about 0.03 electron. A positive imbalance makes Vzz more positive, but uneven p orbitals, which aren't counted, often outweigh it.", "The gradient at Ir is less sure than the known error says.", "At La, Y, B1, B2, N1 and N2, a coarser mesh of k-points may change the gradient by up to a quarter, or by 0.04 × 10²¹ V/m² where it is small."]}, "run_times": {"this_property": ["r²SCAN single point with electric field gradients (8 atoms, 3,584 k-points): 92 s on 4 vCPUs (Intel Xeon).", "r²SCAN single point with electric field gradients on a coarser k-mesh as a check (8 atoms, 1,690 k-points): 24 s on 4 vCPUs (Intel Xeon).", "r²SCAN single point (8 atoms, 810 k-points): 21 s on 4 vCPUs (AMD EPYC).", "Together these used 9.1 vCPU-minutes."]}}